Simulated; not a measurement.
{"formula": "FeOCl", "space_group": "Pmmn", "property": "magnetic ground state among collinear orders", "method": {"name": "r²SCAN+U+rVV10 (U = 2.5 eV on Fe)", "program": "dft", "known_error": "On oxides and halides with a U in our tests, it told rightly whether a magnet has a net moment or is an antiferromagnet in 158 of 184, missed measured ordered moments by 0.3 μB on average, and gave an order to 10 of 11 that really have none. Its competing phases and elements may have used one too. Put on one zero, their energies agreed within 0.13 meV per atom in nine of ten, but about one magnetic run in fifty ended in another state."}, "notes": ["The moments are spins alone, and a site's is that within a sphere whose radius is about 0.4 of its atom's shortest bond.", "In our tests on oxides, the gap in r²SCAN with a U missed measured ones by 0.5 eV on average, and was about as often too wide as too narrow."], "caution": "Some of these results are doubtful; see the notes after them.", "values": {"magnetic_order": "antiferromagnetic", "kind_of_order_is_decided_in_this_method": true, "net_moment_μB_per_formula_unit": 0.0, "site_moments_μB": {"Fe": [3.89, -3.89], "O": [0.18, -0.18], "Cl": [0.18, -0.18]}, "list_of_orders": [{"order": "the ground state's order (spins opposed in half of the Fe–Fe pairs at 3.10 Å, none at 3.28 Å, all at 3.85 Å, none at 6.57 Å and half at 6.59 Å)", "energy_meV_per_magnetic_atom": -104}, {"order": "spins opposed in half of the Fe–Fe pairs at 3.10 Å, all at 3.28 Å, all at 3.85 Å, none at 6.57 Å and half at 6.59 Å", "energy_meV_per_magnetic_atom": -100}, {"order": "spins opposed in 1/4 of the Fe–Fe pairs at 3.10 Å, half at 3.28 Å, half at 3.85 Å, all at 6.57 Å and 3/4 at 6.59 Å", "energy_meV_per_magnetic_atom": -58}, {"order": "spins opposed in half of the Fe–Fe pairs at 3.10 Å, all at 3.28 Å, none at 3.85 Å, none at 6.57 Å and half at 6.59 Å", "energy_meV_per_magnetic_atom": -14.3}, {"order": "parallel spins", "energy_meV_per_magnetic_atom": 0}]}, "structure": {"origin_choice": 2, "cell": {"a": 3.297, "b": 3.779, "c": 7.9}, "sites": [["Fe", "2a", 0.25, 0.25, 0.1155], ["O", "2b", 0.25, 0.75, 0.048], ["Cl", "2b", 0.25, 0.75, 0.668]], "relaxed_in": "r²SCAN+U+rVV10 (U = 2.5 eV on Fe)", "starting_structure": "a measured one from the Crystallography Open Database"}, "measured": ["The measured magnetic order is antiferromagnetic, in an incommensurate pattern, by x-ray diffraction and magnetic susceptibility, at low temperature (Zhang et al., Physical Review B, 2012).", "A real order can be non-collinear, or repeat over a longer distance than any of the few arrangements that are calculated."], "ground_state": {"method": "r²SCAN+U+rVV10", "program": "dft", "energy_above_hull_meV_per_atom": 1}, "notes_on_the_results": {"notes": ["By their coarse meshes of k-points, the list's energies can be several meV off.", "Spins are opposed in half of the Fe–Fe pairs at 3.10 Å and in none at 3.30 Å. The spins form alternating (012) layers, 2.7 Å apart. The pairs that O bridges at over 140° are Fe–O–Fe at 3.78 Å (148°), all opposed.", "This is the lowest state found from nine collinear starts. The list's distances and energies, per Fe, are from rougher runs with fewer k-points, on the structure relaxed from parallel spins. With the two compared states relaxed and with the full k-points, this state lies 112 meV per Fe below parallel spins. The list leaves out further states, from −10.9 up.", "In its magnetic order, a distortion strains the crystal by up to 0.3%, which is averaged out in the structure that is given."]}}